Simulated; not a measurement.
{"formula": "BaAu2GeS4", "space_group": "I222", "property": "dielectric response", "method": {"name": "r²SCAN perturbation theory for the field, and r²SCAN+rVV10 finite displacements for the vibrations, at 0 K", "program": "dft", "known_error": "In our tests against measurements, in r²SCAN, electronic permittivities over 5, in transition metals' compounds, were typically 16% too high (12 crystals), and static ones under 20 in those compounds were 13% off (10, mostly measured at room temperature)."}, "notes": ["In our tests on crystals that have gaps under 1.5 eV and no Pb or Bi, the electronic permittivity was up to 40% off.", "The indices and the reflectance, at normal incidence, hold well below the gap and above the vibrations, and the polarisability is by Clausius and Mossotti's relation. A single permittivity is a mean over directions, and the single index and the reflectance follow from the mean electronic permittivity. The principal indices are listed lowest first, and the birefringence is their spread.", "Tensors have x along a and y in the plane of a and b, and a Born tensor is that of the atom at its site's listed position, with a row for each direction of the field.", "The listed frequencies are harmonic, at Γ and transverse, with each degenerate set given once. Stability away from Γ wasn't calculated.", "The static permittivity is for a cell that keeps its shape, so it leaves out any part from a piezoelectric strain.", "The values leave out spin–orbit coupling."], "caution": "Some of these results are doubtful; see the notes after them.", "values": {"static_permittivity": 11.6, "electronic_permittivity": 6.25, "ionic_permittivity": 5.36, "refractive_index": 2.5, "principal_refractive_indices": [2.391, 2.461, 2.642], "birefringence": 0.251, "reflectance_below_the_gap": 0.184, "electronic_polarisability_Å3_per_formula_unit": 30.0, "static_permittivity_tensor": [[12.5, 0, 0], [0, 13.2, 0], [0, 0, 9.14]], "electronic_permittivity_tensor": [[6.98, 0, 0], [0, 6.06, 0], [0, 0, 5.72]], "born_charges_e": [{"site": "Ba", "mean": 2.92, "tensor": [[2.28, 0, 0], [0, 3.05, 0], [0, 0, 3.42]]}, {"site": "Au", "mean": 0.4, "tensor": [[0.61, -0.07, 0], [-0.2, 0.59, 0], [0, 0, -0.01]]}, {"site": "Ge", "mean": 2.73, "tensor": [[3.53, 0, 0], [0, 1.79, 0], [0, 0, 2.88]]}, {"site": "S", "mean": -1.61, "tensor": [[-1.76, -0.51, -0.28], [-0.23, -1.51, -0.22], [0.09, -0.2, -1.57]]}], "infrared_active_frequencies_cm-1": [38, 40, 54, 69, 76, 88, 122, 148, 162, 164, 210, 308, 317, 326, 368, 371, 375], "permittivity_that_each_adds": [1.19, 1.51, 0.03, 0.34, 0.08, 0.44, 0.24, 0.09, 0.14, 0.16, 0.42, 0.03, 0.18, 0.11, 0.2, 0.09, 0.12], "other_optical_frequencies_cm-1": [89, 194, 311, 340], "highest_polar_longitudinal_frequency_cm-1": 388}, "structure": {"cell": {"a": 6.365, "b": 7.697, "c": 8.048}, "sites": [["Ba", "2a", 0, 0, 0], ["Au", "4j", 0, 0.5, 0.1805], ["Ge", "2c", 0, 0, 0.5], ["S", "8k", 0.1976, 0.1696, 0.6636]], "relaxed_in": "r²SCAN+rVV10", "starting_structure": "a calculated one, made by putting other elements into a structure from the Materials Project or the Crystallography Open Database and relaxing it with the learned potential PET-OMat"}, "ground_state": {"method": "r²SCAN+rVV10", "program": "dft", "energy_above_hull_meV_per_atom": 16, "magnetic_order": "none"}, "notes_on_the_results": {"notes": ["The least direct gap is only 1.16 eV in r²SCAN+rVV10, whose gaps are usually too narrow, so the electronic permittivity and the figures that grow with it may be too large. In our tests r²SCAN's ε∞ was 7% above measurement in GaAs, but 29% in Cu₂O, whose band edge has d states.", "Of the 5.36 that the ions add to the mean permittivity, 1.51 comes from the vibration at 40 cm⁻¹ (kinetic energy 62% Ba, 27% Au and 11% S), 1.19 from that at 38 cm⁻¹ (55% Ba, 30% Au and 14% S) and 0.44 from that at 88 cm⁻¹ (47% Ge, 28% S, 13% Au and 12% Ba). The polar vibrations' mean frequency, weighted by what each adds and taken over inverse squares, is 52 cm⁻¹.", "The lowest optical vibration's kinetic energy is 55% Ba, 30% Au and 14% S, and the highest one's 69% S and 31% Ge.", "The remaining notes are on the crystal's structure and ground state.", "The crystal lies 16 meV per atom above another structure of this formula, one built by analogy with a form of BaAu₂SnS₄, in space group C222_1.", "At its size, the gap in r²SCAN+rVV10 is typically 20 to 40% too narrow, by our tests, and can be under half the real one."]}, "run_times": {"this_property": ["r²SCAN+rVV10 finite-difference Γ-point phonons with their ground state (8 atoms, 5×5×5 k-mesh): 46 s on 16 vCPUs (AMD EPYC).", "r²SCAN DFPT permittivity and Born charges with their ground state (8 atoms, 5×5×5 k-mesh, further k-points of its own for the field's response): 24 s on 16 vCPUs (AMD EPYC).", "Together these used 19 vCPU-minutes."]}}